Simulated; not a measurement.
{"formula": "Ba4CaTi5O15", "space_group": "P4/mmm", "property": "electronic permittivity and Born charges", "method": {"name": "HSE06 perturbation theory, with the ions held, on the structure from r²SCAN", "program": "dft", "known_error": "In our tests of HSE06 on 19 crystals without moments, the electronic permittivity was typically 2% from the measured one, and at worst 35% too low."}, "notes": ["The indices and the reflectance, at normal incidence, hold well below the gap and above the vibrations, and the polarisability is by Clausius and Mossotti's relation. A single permittivity is a mean over directions, and the single index and the reflectance follow from the mean electronic permittivity. The principal indices are listed lowest first, and the birefringence is their spread.", "Tensors have x along a and y in the plane of a and b, and a Born tensor is that of the atom at its site's listed position, with a row for each direction of the field. An element's sites are numbered in the structure's order.", "The remaining notes are on the crystal's structure and ground state.", "The gap in r²SCAN is typically 20 to 30% too narrow, by our tests."], "caution": "Some of these results are doubtful; see the notes after them.", "values": {"electronic_permittivity": 5.35, "refractive_index": 2.31, "principal_refractive_indices": [2.312, 2.312, 2.315], "birefringence": 0.003, "reflectance_below_the_gap": 0.157, "electronic_polarisability_Å3_per_formula_unit": 44.1, "electronic_permittivity_tensor": [[5.35, 0, 0], [0, 5.35, 0], [0, 0, 5.36]], "born_charges_e": [{"site": "Ba1", "mean": 2.77, "tensor": [[2.78, 0, 0], [0, 2.78, 0], [0, 0, 2.77]]}, {"site": "Ba2", "mean": 2.77, "tensor": [[2.78, 0, 0], [0, 2.78, 0], [0, 0, 2.76]]}, {"site": "Ca", "mean": 2.51, "tensor": [[2.51, 0, 0], [0, 2.51, 0], [0, 0, 2.53]]}, {"site": "Ti1", "mean": 6.91, "tensor": [[7.0, 0, 0], [0, 7.0, 0], [0, 0, 6.71]]}, {"site": "Ti2", "mean": 6.91, "tensor": [[6.78, 0, 0], [0, 6.78, 0], [0, 0, 7.17]]}, {"site": "Ti3", "mean": 6.9, "tensor": [[7.0, 0, 0], [0, 7.0, 0], [0, 0, 6.72]]}, {"site": "O1", "mean": -3.29, "tensor": [[-1.82, 0, 0], [0, -1.82, 0], [0, 0, -6.23]]}, {"site": "O2", "mean": -3.24, "tensor": [[-5.6, 0, 0], [0, -2.07, 0], [0, 0, -2.05]]}, {"site": "O3", "mean": -3.21, "tensor": [[-2.12, 0, 0], [0, -2.12, 0], [0, 0, -5.39]]}, {"site": "O4", "mean": -3.2, "tensor": [[-2.11, 0, 0], [0, -2.11, 0], [0, 0, -5.37]]}, {"site": "O5", "mean": -3.15, "tensor": [[-5.44, 0, 0], [0, -2.01, 0], [0, 0, -2.01]]}, {"site": "O6", "mean": -3.24, "tensor": [[-5.59, 0, 0], [0, -2.07, 0], [0, 0, -2.05]]}]}, "structure": {"cell": {"a": 3.967, "c": 19.827}, "sites": [["Ba", "2g", 0, 0, 0.196], ["Ba", "2g", 0, 0, 0.3988], ["Ca", "1a", 0, 0, 0], ["Ti", "1d", 0.5, 0.5, 0.5], ["Ti", "2h", 0.5, 0.5, 0.095], ["Ti", "2h", 0.5, 0.5, 0.2975], ["O", "1c", 0.5, 0.5, 0], ["O", "2e", 0, 0.5, 0.5], ["O", "2h", 0.5, 0.5, 0.1966], ["O", "2h", 0.5, 0.5, 0.3988], ["O", "4i", 0, 0.5, 0.0925], ["O", "4i", 0, 0.5, 0.2974]], "relaxed_in": "r²SCAN", "starting_structure": "a calculated one from the Materials Project"}, "ground_state": {"method": "r²SCAN", "program": "dft", "energy_above_hull_meV_per_atom": 22, "magnetic_order": "none"}, "notes_on_the_results": {"notes": ["The structure's stability wasn't tested in HSE06. In r²SCAN a vibration at Γ is imaginary, at 198i cm⁻¹."]}, "run_times": {"this_property": ["HSE06 single point (25 atoms, 25 k-points): 13 s on 16 vCPUs (AMD EPYC).", "HSE06 DFPT permittivity and Born charges with their ground state (25 atoms, 25 k-points, 200-point k-mesh for the field's response in a reduced basis, 9-point k-mesh for the exact exchange in that response): 36 min on 32 vCPUs (AMD EPYC).", "Together these used 19 vCPU-hours."]}}